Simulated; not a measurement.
{"formula": "RhGeTe", "space_group": "Pbca", "property": "point defect", "of": {"defect": "Br on Te's site"}, "method": {"name": "HSE06 supercell at one k-point, with the atoms held where r²SCAN left them after a search in PBEsol, and corrected for its size", "program": "VASP 6.6.1, with our DFT code for the band gap and the permittivities, and pydefect 0.10.1 for the correction", "known_error": "Twenty donors' levels were 0.13 eV from measured ones on average, but the eight deeper than 0.1 eV were 0.3 off and the worst 1.2."}, "notes": ["Only the nearest neighbours are listed, so longer bonds may be left out.", "A shallow level's depth isn't the hybrid's own, since the model takes its mass and permittivity from the study in r²SCAN."], "caution": "Some of these results are doubtful; see the notes after them.", "structure": {"cell": {"a": 6.39, "b": 6.423, "c": 11.611}, "sites": [["Rh", "8c", 0.0035, 0.1126, 0.1105], ["Ge", "8c", 0.1549, 0.7322, 0.5699], ["Te", "8c", 0.1161, 0.5022, 0.8261]], "relaxed_in": "r²SCAN", "starting_structure": "a calculated one from the Materials Project"}, "values": {"host_band_gap_eV": 0.66, "stable_charges": [1, 0], "further_charges_may_be_stable": true, "transition_levels": [{"charges": "+1/0", "above_valence_band_eV": 0.66, "below_conduction_band_eV": 0.0, "kind": "shallow donor"}]}, "ground_state": {"method": "r²SCAN", "program": "our DFT code", "energy_above_hull_meV_per_atom": 0, "magnetic_order": "none"}, "notes_on_the_results": {"notes": ["Charges from +1 to −1 were calculated, in a supercell of 96 atoms whose images lie 12.8 Å apart. There, at one mean-value k-point, away from Γ, VASP relaxed ten defect structures with PBEsol, and then, with r²SCAN, the best at each charge that the defect held. A relaxation stops, often at its first step in the second functional, once it is predicted to gain under 4 meV more in the first or 8 meV in the second, and that gain is counted. One that runs out of steps may have up to 50 meV left. The size correction (after Kumagai and Oba) uses a static permittivity of 26 to 29 by axis, from our DFT code's perturbation theory with r²SCAN. That functional gives this crystal a direct gap of only 0.49 eV, so the permittivity is a rough one, from a coarse k-mesh that avoids the points of high symmetry.", "VASP then ran HSE06 on two of the defect's structures and on the perfect cell, with the atoms held. Those are the states that were stable in r²SCAN or might become so, and the hybrid hasn't tested any other charge. The valence-band top is the perfect cell's highest level, moved by r²SCAN's step from its k-point to the true top, and the gap of 0.7 eV is HSE06's by our DFT code. These values leave out spin–orbit coupling, which hardly changes the ground state's gap.", "As the Fermi level rises through the gap, the defect's charge goes from +1 to 0. (+1/0) is shallow: no deeper state of its electron was found, and a hydrogen-like model with a calculated band mass of 0.51 free-electron masses binds it by under 0.01 eV. No negative state was found to be stable in the gap.", "Counting from the valence-band top, the study from r²SCAN's energies, in the same gap, has (+1/0) shallow, under 0.01 eV from the conduction-band bottom by a hydrogen-like model.", "At a charge of +1, it has 3 Rh at 2.71 Å and 1 Ge at 2.91 Å, where Te had 3 Rh at 2.70 Å and 1 Ge at 2.73 Å.", "In HSE06 some of the charge is in a band at a charge of 0, so that state is left out.", "This method can miss carriers that trap themselves on low-spin Co in its oxides, so it may miss one on Rh here, and a shallow level may in truth be deep. At a charge of −1 the extra electrons spread widely from each of the search's usual starting structures that settled in PBEsol, whose conduction band lies too low. So four distorted starting structures were relaxed again at a k-point where that band lies 0.31 eV higher. None gave a settled structure with those electrons localised in the gap. A DX centre isn't ruled out.", "These further numbers aren't settled. A state at a charge of 0 isn't counted, since some of the charge is in a band. If it is counted, then by HSE06's own states, at +1 and 0, (+1/0) lies 0.14 eV inside the conduction band. The energy of so spread an electron depends on the cell. At its one k-point, the perfect crystal's lowest empty level lies 0.31 eV above the conduction-band bottom, and the electron gains up to 0.07 eV by exchange with itself.", "The remaining notes are on the crystal's structure and ground state.", "The ground state's band edges weren't searched for again with spin–orbit coupling, so its gap with that may be too wide.", "In r²SCAN, a gap as narrow as this crystal's is often half the real one, or less."]}, "run_times": {"this_property": ["Our DFT code, r²SCAN single point (24 atoms, 18 k-points): 15 s on 4 vCPUs (Intel Xeon 6975P-C).", "Our DFT code, HSE06 single point with band energies (24 atoms, 54 k-points, bands at 5 k-points): 7.0 min on 32 vCPUs (AMD EPYC).", "Our DFT code, HSE06 single point (24 atoms, 54 k-points): 3.8 min on 32 vCPUs (AMD EPYC).", "Our DFT code, r²SCAN single point with band energies (24 atoms, 75 k-points, bands at 4 k-points): 35 s on 4 vCPUs (Intel Xeon 6975P-C).", "Our DFT code, r²SCAN DFPT permittivity and Born charges with their ground state (24 atoms, 18 k-points): 9.4 min on 16 vCPUs (AMD EPYC).", "Our DFT code, r²SCAN DFPT Γ-point phonons with their ground state (24 atoms, 18 k-points): 90 min on 16 vCPUs (AMD EPYC).", "pydefect, finite-size charge corrections, 10 runs: 2 to 4 s each on 4 vCPUs (AMD EPYC), summing to 25 s.", "Its runs, timed or not, include those on the perfect crystal, and the semilocal search for the defect's structures."]}}